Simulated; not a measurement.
{"formula": "Li2RhOsO6", "space_group": "R3", "property": "band gap", "method": {"name": "HSE06, without phonons or spin–orbit coupling", "program": "dft", "known_error": "In our tests HSE06 and r²SCAN disagreed on which magnets are half-metals, as on Co₂MnSi and Co₂FeSi, and we have no test of one spin's gap against measurement."}, "notes": ["HSE06 exaggerates a metal's splitting of the spins, and can make a half-metal of one that really has no such gap, or no moments.", "The calculation keeps the crystal's symmetry, so it could miss a gap that needs orbitals or charges to order, or atoms to pair.", "Spin–orbit coupling, which is left out, can open a gap in a partly filled 4d or 5d shell.", "An atomic sphere holds only a third to three quarters of a 4d or 5d ion's spin.", "The remaining notes are on the crystal's structure and ground state.", "Without a U, r²SCAN can turn an insulating oxide or halide with moments into a metal.", "The magnetic orders were compared without spin–orbit coupling, which is strong on Os, and can change which is lowest.", "r²SCAN can give a metal moments that are too large, or that the real one lacks, and can choose the wrong order."], "caution": "The crystal's structure or ground state is in some doubt; see the notes after the results.", "structure": {"cell": {"a": 5.015, "c": 13.256}, "sites": [["Li", "3a", 0, 0, 0], ["Li", "3a", 0, 0, 0.4995], ["Rh", "3a", 0, 0, 0.7109], ["Os", "3a", 0, 0, 0.2107], ["O", "9b", 0.0081, 0.369, 0.9563], ["O", "9b", 0.0396, 0.6898, 0.7934]], "relaxed_in": "r²SCAN", "starting_structure": "a calculated one from the Alexandria database"}, "values": {"band_gap_eV": 0.0, "sizes_of_the_largest_moments_within_atomic_spheres_μB": {"Os": 0.58}}, "ground_state": {"method": "r²SCAN", "program": "dft", "energy_above_hull_meV_per_atom": 31, "band_gap_eV": 0.0, "band_gap_with_spin_orbit_eV": 0.0, "magnetic_order": "ferromagnetic", "kind_of_order_is_decided_in_this_method": false}, "notes_on_the_results": {"notes": ["It is a half-metal in HSE06: the minority spin has a gap of 1.35 eV, with the Fermi level about 0.9 eV above the gap's lower edge.", "In r²SCAN it isn't a half-metal.", "The remaining notes are on the crystal's structure and ground state.", "The magnetic order is undecided, since the lowest states are too close to rank with confidence.", "Spin–orbit coupling takes the ground state's density of states at the Fermi level from 0.30 to 0.36 per eV per atom.", "Spin–orbit coupling takes the ground state's largest spin moment from 0.38 to 0.24 μB."]}, "run_times": {"this_property": ["HSE06 single point with band energies, 2 runs (10 atoms, 196 k-points, bands at 10 k-points, spin-polarised): 87 s to 1.8 min each on 16 vCPUs (Intel Xeon).", "PBEsol+U single point, 4 runs (10 atoms, 3×3×3 k-mesh, spin-polarised): 5 to 13 s each on 4 vCPUs (Intel Xeon), summing to 33 s.", "PBEsol+U search for the lowest filling of the orbitals (10 atoms, 3×3×3 k-mesh, spin-polarised, light settings): 39 s on 4 vCPUs (Intel Xeon).", "Together these used 57 vCPU-minutes."]}}